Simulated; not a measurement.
{"formula": "NbV2Al", "space_group": "P4/mmm", "property": "magnetic ground state among collinear orders", "method": {"name": "r²SCAN", "program": "dft", "known_error": "On metals of V to Ni other than oxides and halides in our tests, it told rightly whether a magnet has a net moment or is an antiferromagnet in 82 of 96, made strong magnets' net moments 14% too large on average, and gave moments to 13 of 22 that have no magnetic order. Its competing phases and elements may have used any of our builds. Put on one zero, their energies agreed within 0.13 meV per atom in nine of ten, but about one magnetic run in fifty ended in another state."}, "notes": ["The moments are spins alone, and a site's is that within a sphere whose radius is about 0.4 of its atom's shortest bond.", "Plain r²SCAN's moments in the antiferromagnetic metals that we tested were about right where the measured ones are large, but 1 to 2 μB too high where those are about 2 μB or less. Plain r²SCAN also gives moments, small or large, to many metals that have no magnetic order.", "r²SCAN's large moments on V made several metals' volumes over 5% too large in our tests."], "caution": "Some of these results are doubtful; see the notes after them.", "structure": {"cell": {"a": 3.208, "c": 6.088}, "sites": [["Nb", "1a", 0, 0, 0], ["V", "2h", 0.5, 0.5, 0.2446], ["Al", "1b", 0, 0, 0.5]], "relaxed_in": "r²SCAN", "starting_structure": "a calculated one from the Alexandria database"}, "values": {"magnetic_order": "antiferromagnetic", "kind_of_order_is_decided_in_this_method": true, "net_moment_μB_per_formula_unit": 0.0, "site_moments_μB": {"V": [1.82, -1.82]}, "list_of_orders": [{"order": "the ground state's order (spins opposed in all of the V–V pairs at 2.98 Å, all at 3.11 Å and all at 3.21 Å)", "energy_meV_per_magnetic_atom": -186}, {"order": "spins opposed in all of the V–V pairs at 2.98 Å, all at 3.11 Å and none at 3.21 Å", "energy_meV_per_magnetic_atom": -133}, {"order": "spins opposed in all of the V–V pairs at 2.98 Å, none at 3.11 Å and all at 3.21 Å (1.4 μB on V)", "energy_meV_per_magnetic_atom": -59}, {"order": "spins opposed in all of the V–V pairs at 2.98 Å, none at 3.11 Å and none at 3.21 Å (1.3 μB on V)", "energy_meV_per_magnetic_atom": -38}, {"order": "no moments", "energy_meV_per_magnetic_atom": 0}]}, "ground_state": {"method": "r²SCAN", "program": "dft", "energy_above_hull_meV_per_atom": 136}, "notes_on_the_results": {"notes": ["By their coarse meshes of k-points, the list's energies can be several meV off.", "The crystal lies 136 meV per atom above another structure of this formula, one built by analogy with a form of Mn₂NbAl, in space group Fm-3m.", "Spins are opposed in all of the V–V pairs at 2.98 Å and in all at 3.11 Å. The spins form alternating (112) layers, 1.8 Å apart.", "This is the lowest state found from 21 collinear starts. The list's distances and energies, per V, are from rougher runs with fewer k-points, on one structure close to the final one. With the two compared states relaxed and with the full k-points, this state lies 146 meV per V below the state without moments. The list leaves out further states, from −13.7 up."]}}